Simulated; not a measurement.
{"material": "amorphous SiO₂/largely crystalline HfO₂ with an oxide layer of 75% In and 25% V", "family": "dipole layers between amorphous silica and largely crystalline hafnia", "design": {"dopant": "In", "codopant": "V", "share": 25}, "added_cations_1e14_per_cm2": {"In": 5.44, "V": 1.81}, "method": "Learned potentials made this structure. NEP89 quenched the two films, and PET-MAD relaxed them, and then, with every mass set to 25 u, melted the middle of the stack at 5000 K, held it at 3200 K for 4.5 ps, cooled it to 1400 K in 9 ps and then to 100 K, and relaxed it. r²SCAN at 500 eV (PAW, Γ point, dipole correction) then relaxed it for up to 12 steps, towards 0.12 eV/Å. Atoms tagged 0 stayed where the potentials put them, and those tagged 2 moved as one body. The undoped stacks' and crystalline oxides' values were calculated beforehand in the DFT code, with the same PAW files. A threshold shift is the vacuum step of a blank, which is the same stack with a layer of HfO₂, less this stack's.", "check_against_measurements": "This method missed its check: for six elements, differences between mean shifts were 0.32 V off, where 0.25 was allowed and predicting no change gives 0.44. That supports a large change's direction, and not its size. The other quantities are unchecked. No measured shift was compared for In. No measured shift was compared for V.", "limits": "There is no silicon channel, gate metal or fixed charge, and the layer was put at the interface by hand. The potentials have no explicit long-range electrostatics. PET-MAD's energies favour large dipoles more than r²SCAN's do, so it probably exaggerates differences between layers. The slab's free faces can set its gap. The melt's height is fixed by an assumed volume for each oxide, which the added thickness mostly repeats.", "note": "This is one small glass. Its step scatters from glass to glass by 0.6 to 1.2 V, depending on the layer, so only the mean of many is a prediction. A state's shares are as the DFT code divides it among the atoms, and another division would give other shares.", "zero_of_the_shifts": "The blank only adds HfO₂ to HfO₂, which should shift nothing, yet its vacuum step lies 0.26 ± 0.05 V from that of the stack with no layer, for an unknown cause. So the zero of these shifts is unsure by about that much, and those from the blank were mostly more negative than the measured ones. This layer's mean shift is negative from the blank and positive from the stack with no layer, so the calculation doesn't show which way it moves a threshold.", "threshold_shift_of_all_cells_V": {"mean": -0.093, "standard_error": 0.066, "cells": 123, "mean_from_the_stack_with_no_layer": 0.174}, "r2SCAN": {"vacuum_step_hafnia_less_silica_eV": -0.762, "slab_gap_eV": 2.321, "highest_filled_state_shares": {"O": 0.95, "Si": 0.0, "Hf": 0.05, "V": 0.0, "In": 0.0}, "lowest_empty_state_shares": {"O": 0.27, "Si": 0.03, "Hf": 0.0, "V": 0.69, "In": 0.01}, "threshold_shift_V": -0.918, "largest_force_left_eV_per_angstrom": 0.292, "dopants": {"In": {"effective_coordination_number": 4.51, "oxygen_bond_angstrom": 2.1, "share_of_its_oxygens_on_Si": 0.28, "share_of_its_oxygens_on_Hf": 0.68}, "V": {"effective_coordination_number": 3.8, "oxygen_bond_angstrom": 1.707, "share_of_its_oxygens_on_Si": 0.38, "share_of_its_oxygens_on_Hf": 0.25}}, "Si_O_Si_bridges": 41, "oxygens_on_one_Si": 14, "O_O_bonds": 0}, "structure_from_the_learned_potentials": {"cell_angstrom": [10.5, 10.5, 29.0], "elements": "O O Si O O Si O Si Si O O O Si O O O O O O O O O O Si O O O O O Si Si O Si Si O O O O Si O O O O Si Si O Si Si Si O O Si Si O Si O O O Si O O O Si O Si O O Si O O O Si O O Hf O O O Hf O Hf O O O O O O Hf O O Hf O O O O O Hf O Hf O Hf O Hf O Hf Hf O Hf Hf Hf O Hf O O Hf O O Hf O Hf O Hf O O O O O O O O Hf Hf O Hf O O O O Hf O Hf O O O O V O In O O O O O O O In In O O In In O V O O In", "tags": "1011100100000111101111000110011001011110001000101000001011010010000110101212212112111221121111211222112222122221212121221122122111121112222112121111111111111111111111", "positions_angstrom": [[6.77, 7.232, 11.044], [4.267, 9.809, 8.633], [6.552, 8.232, 15.071], [1.512, 0.847, 12.472], [10.175, 2.626, 13.206], [1.011, 0.326, 6.586], [6.202, 9.382, 6.713], [7.044, 10.408, 11.832], [4.406, 6.244, 7.054], [1.91, 1.123, 5.484], [3.037, 5.492, 7.445], [6.726, 3.792, 5.025], [10.164, 8.204, 6.473], [1.125, 6.381, 9.827], [8.455, 3.312, 11.406], [3.127, 5.549, 17.064], [0.453, 4.222, 11.27], [7.624, 4.59, 7.443], [3.159, 1.389, 9.706], [5.91, 4.336, 16.604], [5.383, 9.412, 14.986], [5.7, 9.442, 11.91], [8.337, 10.475, 7.703], [10.288, 6.881, 9.014], [7.386, 8.302, 8.752], [1.85, 3.933, 9.154], [8.125, 9.528, 10.981], [5.408, 3.419, 7.307], [9.9, 5.67, 8.009], [0.822, 1.643, 13.763], [5.79, 7.79, 12.203], [10.489, 1.35, 7.291], [3.357, 1.663, 6.011], [1.611, 4.925, 10.401], [8.288, 2.269, 6.371], [2.006, 6.501, 12.96], [3.042, 4.911, 11.213], [0.113, 10.121, 17.78], [7.893, 8.077, 10.257], [9.252, 4.658, 5.521], [2.946, 2.609, 7.292], [0.332, 9.541, 5.86], [4.425, 6.965, 12.188], [2.288, 4.052, 7.62], [7.985, 3.82, 6.053], [8.599, 2.178, 9.007], [7.64, 2.585, 10.252], [4.647, 9.438, 7.092], [2.842, 10.386, 9.166], [0.233, 6.815, 5.838], [1.908, 10.267, 7.81], [6.268, 4.406, 8.296], [8.918, 1.454, 7.61], [4.84, 5.424, 5.689], [3.682, 9.331, 15.018], [10.433, 8.205, 8.087], [2.351, 8.302, 18.334], [6.44, 3.608, 9.719], [7.622, 9.087, 7.366], [9.226, 7.183, 10.189], [4.16, 0.255, 6.239], [5.475, 5.844, 8.263], [9.733, 3.885, 12.282], [4.175, 7.852, 6.845], [10.364, 5.351, 6.476], [8.543, 8.26, 6.314], [1.026, 4.237, 6.619], [3.37, 5.773, 12.614], [3.967, 4.752, 13.727], [4.233, 2.712, 5.095], [6.702, 1.298, 10.847], [5.255, 3.833, 5.71], [0.444, 8.008, 15.276], [6.634, 0.88, 23.915], [6.586, 2.423, 19.789], [6.638, 4.38, 23.925], [1.383, 0.878, 23.915], [0.425, 2.686, 17.969], [2.679, 9.62, 23.546], [1.011, 5.518, 18.237], [10.272, 6.162, 19.588], [9.405, 2.628, 22.156], [7.894, 3.035, 18.186], [2.529, 0.789, 18.967], [8.124, 8.595, 15.43], [9.076, 7.88, 23.967], [6.683, 6.126, 21.963], [6.571, 6.353, 19.901], [5.093, 9.839, 18.128], [6.679, 9.63, 21.958], [9.908, 9.672, 15.918], [0.196, 0.887, 20.222], [3.285, 7.938, 15.775], [5.418, 7.979, 20.423], [6.684, 2.636, 21.961], [9.363, 5.206, 13.105], [3.951, 2.95, 14.604], [1.431, 6.124, 21.963], [2.681, 2.624, 23.549], [6.635, 7.881, 23.916], [6.403, 9.685, 19.754], [5.399, 0.89, 20.4], [7.931, 9.626, 23.541], [4.151, 9.622, 22.156], [0.017, 0.878, 22.441], [7.932, 2.626, 23.546], [7.778, 0.718, 19.507], [7.932, 6.127, 23.548], [2.68, 6.122, 23.551], [0.016, 7.877, 22.442], [3.825, 7.874, 23.973], [3.977, 0.999, 17.517], [3.829, 4.372, 23.975], [8.504, 5.284, 16.413], [5.266, 7.874, 22.445], [0.193, 8.006, 20.31], [4.154, 6.124, 22.162], [1.217, 9.656, 19.419], [1.383, 7.874, 23.918], [0.02, 4.377, 22.446], [5.756, 4.357, 20.127], [1.48, 7.041, 16.84], [9.076, 0.874, 23.966], [9.403, 9.628, 22.15], [7.889, 2.951, 15.299], [3.824, 0.869, 23.969], [1.434, 2.634, 21.962], [7.386, 8.139, 18.91], [0.152, 4.255, 20.359], [2.808, 3.698, 19.105], [4.443, 4.367, 18.112], [5.27, 4.376, 22.449], [0.926, 5.333, 15.633], [1.356, 2.618, 19.836], [3.117, 9.382, 13.483], [4.156, 2.627, 22.162], [1.43, 9.625, 21.959], [9.079, 4.375, 23.969], [5.265, 0.874, 22.443], [10.135, 7.461, 17.718], [1.6, 4.056, 16.979], [1.387, 4.377, 23.924], [8.408, 0.452, 16.497], [9.404, 6.127, 22.159], [8.362, 5.783, 19.234], [1.876, 9.649, 12.214], [2.303, 9.535, 10.459], [4.405, 7.87, 17.592], [0.201, 0.528, 14.753], [6.16, 7.34, 16.357], [4.703, 2.073, 12.968], [5.191, 1.68, 15.663], [5.149, 6.223, 18.54], [5.212, 2.404, 18.363], [3.144, 0.011, 15.966], [0.261, 6.394, 13.936], [7.01, 1.048, 15.075], [2.002, 2.526, 14.432], [0.551, 8.828, 12.505], [9.305, 1.328, 18.221], [8.147, 7.143, 17.244], [7.573, 0.368, 13.244], [7.553, 3.908, 16.624], [3.307, 2.969, 16.668], [6.547, 7.545, 13.615], [4.426, 1.955, 11.068]]}, "structure_after_r2SCAN": {"cell_angstrom": [10.5, 10.5, 29.0], "elements": "O O Si O O Si O Si Si O O O Si O O O O O O O O O O Si O O O O O Si Si O Si Si O O O O Si O O O O Si Si O Si Si Si O O Si Si O Si O O O Si O O O Si O Si O O Si O O O Si O O Hf O O O Hf O Hf O O O O O O Hf O O Hf O O O O O Hf O Hf O Hf O Hf O Hf Hf O Hf Hf Hf O Hf O O Hf O O Hf O Hf O Hf O O O O O O O O Hf Hf O Hf O O O O Hf O Hf O O O O V O In O O O O O O O In In O O In In O V O O In", "tags": "1011100100000111101111000110011001011110001000101000001011010010000110101212212112111221121111211222112222122221212121221122122111121112222112121111111111111111111111", "positions_angstrom": [[6.747, 7.295, 11.08], [4.267, 9.809, 8.633], [6.089, 8.643, 14.909], [0.831, 0.918, 12.152], [10.113, 3.035, 13.354], [1.011, 0.326, 6.586], [6.202, 9.382, 6.713], [7.012, 10.463, 11.698], [4.406, 6.244, 7.054], [1.91, 1.123, 5.484], [3.037, 5.492, 7.445], [6.726, 3.792, 5.025], [10.164, 8.204, 6.473], [1.14, 6.411, 9.777], [8.421, 3.298, 11.416], [2.523, 6.063, 16.886], [0.351, 4.276, 11.176], [7.624, 4.59, 7.443], [3.23, 1.36, 9.815], [5.077, 4.701, 16.178], [4.956, 9.843, 14.666], [5.608, 9.578, 11.68], [8.337, 10.475, 7.703], [10.288, 6.881, 9.014], [7.386, 8.302, 8.752], [1.812, 3.912, 9.134], [8.115, 9.549, 10.934], [5.408, 3.419, 7.307], [9.9, 5.67, 8.009], [0.684, 1.832, 13.567], [5.606, 7.935, 12.039], [10.489, 1.35, 7.291], [3.357, 1.663, 6.011], [1.553, 4.935, 10.35], [8.288, 2.269, 6.371], [1.87, 6.65, 12.822], [2.965, 4.975, 11.145], [-0.447, 10.765, 17.587], [7.885, 8.077, 10.256], [9.252, 4.658, 5.521], [2.946, 2.609, 7.292], [0.332, 9.541, 5.86], [4.211, 7.189, 11.839], [2.288, 4.052, 7.62], [7.985, 3.82, 6.053], [8.599, 2.178, 9.007], [7.626, 2.619, 10.228], [4.647, 9.438, 7.092], [2.848, 10.411, 9.158], [0.233, 6.815, 5.838], [1.908, 10.267, 7.81], [6.268, 4.406, 8.296], [8.918, 1.454, 7.61], [4.84, 5.424, 5.689], [3.269, 9.744, 14.792], [10.433, 8.205, 8.087], [1.807, 8.843, 18.036], [6.472, 3.675, 9.716], [7.622, 9.087, 7.366], [9.207, 7.168, 10.178], [4.16, 0.255, 6.239], [5.475, 5.844, 8.263], [9.623, 4.09, 12.218], [4.175, 7.852, 6.845], [10.364, 5.351, 6.476], [8.543, 8.26, 6.314], [1.026, 4.237, 6.619], [3.245, 5.986, 12.432], [3.918, 5.063, 13.568], [4.233, 2.712, 5.095], [6.671, 1.338, 10.754], [5.255, 3.833, 5.71], [0.136, 8.513, 14.83], [6.116, 1.39, 23.688], [6.01, 2.946, 19.544], [6.119, 4.889, 23.698], [0.865, 1.388, 23.688], [-0.193, 3.24, 17.793], [2.16, 10.13, 23.319], [0.248, 6.176, 17.902], [9.801, 6.574, 19.521], [8.886, 3.137, 21.929], [7.17, 3.562, 17.78], [1.97, 1.329, 18.775], [7.652, 9.002, 15.235], [8.558, 8.389, 23.74], [6.164, 6.636, 21.736], [6.068, 6.87, 19.676], [4.572, 10.339, 17.978], [6.161, 10.139, 21.731], [9.455, 10.043, 15.722], [-0.327, 1.365, 20.054], [2.876, 8.354, 15.535], [4.909, 8.477, 20.184], [6.165, 3.146, 21.734], [9.178, 5.508, 12.79], [3.757, 3.35, 14.588], [0.913, 6.634, 21.736], [2.163, 3.133, 23.322], [6.117, 8.39, 23.69], [5.929, 10.202, 19.551], [4.901, 1.396, 20.179], [7.412, 10.136, 23.315], [3.633, 10.132, 21.929], [-0.501, 1.387, 22.215], [7.413, 3.135, 23.319], [7.239, 1.283, 19.171], [7.413, 6.636, 23.321], [2.162, 6.631, 23.324], [-0.502, 8.386, 22.215], [3.306, 8.383, 23.746], [3.472, 1.457, 17.316], [3.311, 4.882, 23.748], [7.703, 5.782, 16.119], [4.747, 8.384, 22.218], [-0.352, 8.503, 20.047], [3.635, 6.634, 21.936], [0.626, 10.173, 19.154], [0.865, 8.383, 23.691], [-0.498, 4.887, 22.219], [5.248, 4.885, 19.929], [0.98, 7.594, 16.477], [8.557, 1.384, 23.74], [8.884, 10.138, 21.923], [7.19, 3.466, 14.889], [3.305, 1.378, 23.742], [0.915, 3.143, 21.735], [6.911, 8.664, 18.718], [-0.374, 4.719, 20.159], [2.134, 4.282, 18.792], [3.845, 4.899, 17.89], [4.752, 4.886, 22.222], [0.423, 5.814, 15.357], [0.825, 3.019, 19.598], [2.693, 9.788, 13.249], [3.638, 3.136, 21.935], [0.911, 10.134, 21.732], [8.561, 4.884, 23.742], [4.747, 1.384, 22.216], [9.631, 8.352, 17.101], [0.999, 4.6, 16.804], [0.868, 4.886, 23.697], [7.994, 0.97, 16.038], [8.885, 6.636, 21.932], [7.91, 6.349, 18.995], [1.448, 9.804, 11.986], [2.147, 9.564, 10.363], [3.874, 8.398, 17.442], [0.1, 0.852, 14.688], [5.653, 7.899, 16.262], [4.902, 2.287, 13.126], [4.832, 2.029, 15.732], [4.638, 6.699, 18.317], [4.526, 2.966, 18.236], [2.743, 0.403, 15.759], [-0.006, 6.866, 13.527], [6.491, 1.444, 14.645], [2.14, 2.505, 13.764], [0.223, 8.784, 12.166], [8.674, 1.905, 17.776], [7.693, 7.63, 17.07], [7.464, 0.425, 13.133], [6.791, 4.381, 16.216], [2.632, 3.386, 16.361], [6.084, 7.752, 13.568], [4.376, 1.834, 11.322]]}, "run_times": ["melt and quench of 2 cells with the learned potential PET-MAD, 64 runs (166 atoms): 2,128 to 5,548 s each on 4 vCPUs (AMD EPYC, Intel Xeon).", "r²SCAN relaxation, 127 runs (166 atoms): 118 to 1,987 s each on 16 vCPUs (AMD EPYC, Intel Xeon).", "HSE06 single point, 4 runs (166 atoms): 522 to 996 s each on 16 vCPUs (AMD EPYC, Intel Xeon)."]}